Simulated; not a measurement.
{"formula": "SmCrS3", "space_group": "Pnma", "property": "phonon spectrum", "method": {"name": "harmonic phonons by finite displacements in r²SCAN", "program": "Our DFT code for the forces and phonopy 4.13 for the interpolation, with our own scripts for the force constants and sums", "known_error": "In our tests of r²SCAN on magnetic insulators, mostly with a U, the highest optical frequency at Γ, without any longitudinal shift, was typically 1% from the measured one and at worst 35% (17 crystals), and the entropy, which lacks the spins' part, up to 22% too low (4)."}, "notes": ["The force constants are from frozen waves at 8 distinct wavevectors, on a superlattice that is at least 7 Å across.", "The LO–TO splitting is from Born charges and ε∞ found by perturbation theory in our DFT code with PBEsol+U, on the crystal as relaxed in PBEsol+U, with a U of 2.8 eV on Cr, so the longitudinal modes and the highest frequency are less sure than the rest.", "The optical frequencies at Γ are without the shift of the longitudinal modes.", "On a superlattice under 10 Å across the displacements may be off by 5% or more, since it has few of the long waves on which they rest.", "The sums over the modes are given whether or not the crystal survives to each temperature, and leave out anharmonicity, thermal expansion and the spins' part.", "The sums also lack the part of the 4f electrons that are held in the core.", "An instability between the calculated wavevectors could be missed, as could a weak one to a uniform strain.", "The Debye temperature is that of a Debye spectrum with the same mean frequency, and can lie far from the usual one, which rests on the sound waves.", "The dispersion's lines are in the reciprocal axes of the conventional cell, and run from Γ up to the wave that doubles the primitive cell. A point with * is interpolated, which is least sure for the lowest branches, and can make a real mode imaginary. At ζ = 0 the longitudinal modes have their shift for that direction. On a superlattice under 10 Å across, a low mode with * can be off by half or more, as one was in our test of HfVGe.", "Wavevectors q are in the reciprocal axes of the conventional cell.", "Our tests of these vibrations against measurement had no crystal with a partly filled 4f shell in the core.", "The remaining notes are on the crystal's structure and ground state.", "The measured crystal that matches it was made under high pressure, and may be only metastable at normal pressure.", "Sm is calculated as trivalent, with its 4f electrons held in the core, so their moment and levels are left out. Its PAW file is pslibrary's, regenerated with an added f projector that was set by agreement with VASP.", "Sm's empty 4f level may really lie below the conduction band, and narrow the gap.", "r²SCAN can choose the wrong magnetic order, or give one to a crystal that really has none."], "caution": "The crystal's structure or ground state is in some doubt; see the notes after the results.", "values": {"has_imaginary_modes": false, "highest_frequency_cm-1": 386, "optical_frequencies_at_gamma_cm-1": [63, 72, 78, 83, 93, 94, 99, 104, 109, 110, 112, 122, 124, 132, 133, 138, 140, 147, 155, 167, 188, 208, 208, 210, 210, 218, 219, 224, 238, 242, 247, 248, 252, 255, 272, 272, 273, 280, 285, 288, 289, 298, 303, 303, 308, 311, 311, 319, 319, 325, 327, 327, 333, 341, 357, 360, 383], "highest_longitudinal_frequency_at_gamma_cm-1": 385, "frequencies_at_zone_boundary_cm-1": {"q = (0, 0, 1/2)": [40, 40, 42, 42, 71, 71, 90, 90, 92, 92, 101, 101, 109, 109, 128, 128, 129, 129, 141, 141, 165, 165, 179, 179, 210, 210, 213, 213, 219, 219, 235, 235, 241, 241, 248, 248, 267, 267, 272, 272, 287, 287, 289, 289, 296, 296, 310, 310, 311, 311, 315, 315, 322, 322, 337, 337, 349, 349, 386, 386], "q = (1/2, 0, 1/2)": [56, 56, 73, 73, 77, 77, 78, 78, 89, 89, 109, 109, 110, 110, 123, 123, 127, 127, 142, 142, 155, 155, 170, 170, 215, 215, 215, 215, 223, 223, 224, 224, 244, 244, 254, 254, 254, 254, 284, 284, 288, 288, 291, 291, 302, 302, 304, 304, 305, 305, 323, 323, 323, 323, 333, 333, 351, 351, 375, 375], "q = (1/2, 0, 0)": [59, 59, 69, 69, 79, 79, 83, 83, 85, 85, 107, 107, 110, 110, 121, 121, 124, 124, 149, 149, 152, 152, 173, 173, 214, 214, 216, 216, 216, 216, 233, 233, 244, 244, 250, 250, 258, 258, 284, 284, 288, 288, 288, 288, 298, 298, 304, 304, 308, 308, 322, 322, 324, 324, 341, 341, 344, 344, 376, 376], "q = (1/2, 1/2, 0)": [76, 76, 76, 76, 89, 89, 89, 89, 143, 143, 143, 143, 167, 167, 167, 167, 175, 175, 175, 175, 208, 208, 208, 208, 218, 218, 218, 218, 231, 231, 231, 231, 243, 243, 243, 243, 265, 265, 265, 265, 283, 283, 283, 283, 296, 296, 296, 296, 304, 304, 304, 304, 327, 327, 327, 327, 352, 352, 352, 352], "q = (1/2, 1/2, 1/2)": [76, 76, 76, 76, 89, 89, 89, 89, 144, 144, 144, 144, 166, 166, 166, 166, 176, 176, 176, 176, 211, 211, 211, 211, 217, 217, 217, 217, 229, 229, 229, 229, 244, 244, 244, 244, 264, 264, 264, 264, 285, 285, 285, 285, 293, 293, 293, 293, 304, 304, 304, 304, 328, 328, 328, 328, 352, 352, 352, 352], "q = (0, 1/2, 0)": [76, 76, 78, 78, 88, 88, 90, 90, 137, 137, 149, 149, 159, 159, 166, 166, 174, 174, 179, 179, 208, 208, 212, 212, 221, 221, 222, 222, 231, 231, 233, 233, 239, 239, 247, 247, 261, 261, 265, 265, 266, 266, 271, 271, 284, 284, 292, 292, 317, 317, 321, 321, 323, 323, 328, 328, 348, 348, 355, 355], "q = (0, 1/2, 1/2)": [76, 76, 78, 78, 88, 88, 89, 89, 137, 137, 152, 152, 159, 159, 166, 166, 175, 175, 176, 176, 208, 208, 215, 215, 217, 217, 223, 223, 233, 233, 233, 233, 237, 237, 247, 247, 261, 261, 264, 264, 269, 269, 269, 269, 285, 285, 293, 293, 312, 312, 322, 322, 327, 327, 328, 328, 351, 351, 352, 352]}, "dispersion_cm-1": {"(ζ, 0, 0)": {"ζ = 0": [0, 0, 0, 63, 71, 78, 83, 93, 97, 99, 104, 109, 109, 122, 123, 127, 132, 133, 138, 140, 147, 156, 167, 188, 208, 209, 210, 218, 219, 222, 224, 238, 242, 247, 248, 255, 255, 272, 272, 273, 280, 285, 288, 289, 298, 303, 308, 311, 311, 316, 319, 319, 327, 327, 329, 333, 341, 357, 360, 385], "ζ = 1/4*": [34, 39, 52, 63, 75, 81, 81, 89, 92, 93, 100, 106, 110, 122, 123, 126, 130, 132, 139, 143, 145, 152, 174, 180, 211, 211, 212, 217, 219, 221, 228, 237, 243, 245, 246, 253, 253, 269, 278, 278, 283, 286, 289, 291, 295, 303, 306, 308, 310, 313, 316, 319, 324, 327, 335, 339, 342, 350, 368, 382], "ζ = 1/2": [59, 59, 69, 69, 79, 79, 83, 83, 85, 85, 107, 107, 110, 110, 121, 121, 124, 124, 149, 149, 152, 152, 173, 173, 214, 214, 216, 216, 216, 216, 233, 233, 244, 244, 250, 250, 258, 258, 284, 284, 288, 288, 288, 288, 298, 298, 304, 304, 308, 308, 322, 322, 324, 324, 341, 341, 344, 344, 376, 376]}, "(0, ζ, 0)": {"ζ = 0": [0, 0, 0, 63, 71, 78, 83, 93, 94, 99, 104, 109, 112, 112, 122, 123, 132, 133, 138, 140, 147, 155, 167, 188, 208, 208, 209, 210, 218, 224, 224, 238, 242, 248, 252, 255, 266, 272, 272, 273, 280, 285, 288, 298, 303, 303, 308, 311, 311, 318, 319, 319, 325, 327, 327, 333, 341, 357, 360, 383], "ζ = 1/4*": [63, 64, 71, 88, 94, 98, 99, 100, 116, 118, 119, 119, 134, 137, 149, 155, 155, 157, 162, 162, 170, 180, 184, 185, 206, 212, 215, 221, 225, 228, 229, 232, 238, 240, 241, 248, 263, 265, 271, 274, 278, 291, 293, 295, 297, 298, 300, 300, 302, 311, 317, 317, 321, 324, 332, 333, 337, 353, 354, 370], "ζ = 1/2": [76, 76, 78, 78, 88, 88, 90, 90, 137, 137, 149, 149, 159, 159, 166, 166, 174, 174, 179, 179, 208, 208, 212, 212, 221, 221, 222, 222, 231, 231, 233, 233, 239, 239, 247, 247, 261, 261, 265, 265, 266, 266, 271, 271, 284, 284, 292, 292, 317, 317, 321, 321, 323, 323, 328, 328, 348, 348, 355, 355]}, "(0, 0, ζ)": {"ζ = 0": [0, 0, 0, 63, 71, 78, 83, 93, 94, 99, 104, 109, 109, 112, 122, 123, 133, 136, 140, 147, 155, 159, 167, 188, 208, 209, 210, 218, 219, 220, 224, 238, 242, 247, 248, 252, 255, 272, 272, 273, 280, 285, 288, 289, 299, 303, 303, 308, 311, 313, 319, 319, 325, 327, 327, 333, 341, 357, 379, 383], "ζ = 1/4*": [21, 22, 37, 55, 60, 85, 87, 92, 92, 99, 101, 105, 109, 109, 122, 125, 132, 134, 139, 144, 161, 161, 171, 185, 209, 210, 210, 217, 218, 219, 229, 238, 242, 246, 247, 248, 261, 271, 272, 273, 284, 286, 288, 289, 298, 299, 309, 309, 311, 311, 316, 320, 322, 322, 332, 339, 341, 355, 382, 385], "ζ = 1/2": [40, 40, 42, 42, 71, 71, 90, 90, 92, 92, 101, 101, 109, 109, 128, 128, 129, 129, 141, 141, 165, 165, 179, 179, 210, 210, 213, 213, 219, 219, 235, 235, 241, 241, 248, 248, 267, 267, 272, 272, 287, 287, 289, 289, 296, 296, 310, 310, 311, 311, 315, 315, 322, 322, 337, 337, 349, 349, 386, 386]}}, "density_of_states": {"bin_width_cm-1": 20, "percent_of_modes": [0, 0, 1, 5, 8, 3, 6, 7, 6, 2, 7, 9, 7, 7, 9, 9, 7, 4, 2, 0]}, "mean_frequency_cm-1": 220, "mean_frequency_by_element_cm-1": {"Sm": 105, "Cr": 228, "S": 255}, "debye_temperature_of_the_mean_frequency_K": 422, "widest_gap_cm-1": 0, "zero_point_energy_meV_per_atom": 40.9, "vibrational_free_energy_meV_per_atom": {"50 K": 41, "100 K": 38, "200 K": 24, "298 K": 1, "600 K": -113, "1000 K": -323}, "vibrational_entropy_J_per_K_mol_atoms": {"50 K": 2.0, "100 K": 7.5, "200 K": 18.8, "298 K": 27.3, "600 K": 43.8, "1000 K": 56.4}, "isochoric_heat_capacity_J_per_K_mol_atoms": {"50 K": 4.4, "100 K": 12.1, "200 K": 20.0, "298 K": 22.5, "600 K": 24.3, "1000 K": 24.7}, "isochoric_specific_heat_at_298_K_J_per_g_K": 0.376, "mean_on_site_force_constant_N_per_m": {"Sm": 112, "Cr": 180, "S": 131}, "rms_displacement_along_one_axis_at_298_K_Å": {"Sm": 0.079, "Cr": 0.072, "S": 0.076}, "rms_displacement_along_one_axis_at_0_K_Å": {"Sm": 0.035, "Cr": 0.041, "S": 0.048}, "rms_displacement_by_axis_at_298_K_Å": {"Sm": {"a": 0.088, "b": 0.066, "c": 0.08}, "Cr": {"a": 0.074, "b": 0.071, "c": 0.07}, "S": {"a": 0.078, "b": 0.075, "c": 0.076}}}, "structure": {"cell": {"a": 7.668, "b": 3.749, "c": 13.037}, "sites": [["Sm", "4c", 0.0908, 0.25, 0.1712], ["Cr", "4c", 0.345, 0.25, 0.949], ["S", "4c", 0.1943, 0.25, 0.7894], ["S", "4c", 0.3394, 0.25, 0.5058], ["S", "4c", 0.4833, 0.25, 0.1113]], "relaxed_in": "r²SCAN", "starting_structure": "a calculated one from the Materials Project"}, "ground_state": {"method": "r²SCAN", "program": "our DFT code", "energy_above_hull_meV_per_atom": 0, "magnetic_order_without_4f_moments": "antiferromagnetic"}, "notes_on_the_results": {"notes": ["The zone's boundary is listed only where a wave doubles the cell. The softest mode there has 60% of its kinetic energy on Sm, 26% on S and 14% on Cr, and moves the atoms mostly along a. Sm moves furthest.", "The spectrum has no gap wider than 6 cm⁻¹.", "The forces are those of its calculated antiferromagnetic order at 0 K.", "The remaining notes are on the crystal's structure and ground state.", "Against the structure on which the magnetic orders were first compared, the lowest one's relaxation strains the crystal by up to 1.6% and shifts atoms by up to 0.07 Å.", "Without a U, the gap in r²SCAN of a compound with moments on an open d shell can be several times too narrow."]}, "run_times": {"this_property": ["Our DFT code, r²SCAN single point, 83 runs (spin-polarised): from 58 s (20 atoms, 160 k-points) to 6.4 min (40 atoms, 80 k-points) on 16 vCPUs, summing to 4.4 h.", "Our DFT code, PBEsol+U single point, 12 runs (20 atoms, spin-polarised): from 15 s (16 k-points, light settings) to 61 s (24 k-points) on 4 vCPUs (AMD EPYC), summing to 7.3 min.", "Our DFT code, PBEsol+U single point, 2 runs (20 atoms, spin-polarised): 40 s (112 k-points) and 51 s (128 k-points) on 16 vCPUs (AMD EPYC).", "Our DFT code, PBEsol+U search for the lowest filling of the orbitals, 2 runs (20 atoms, 8 k-points, spin-polarised, light settings): 11 to 16 s each on 4 vCPUs (AMD EPYC).", "Our DFT code, PBEsol+U relaxation (20 atoms, 60 k-points, spin-polarised, 7 steps): 2.5 min on 16 vCPUs (AMD EPYC).", "Our DFT code, PBEsol+U single point with band energies, 2 runs (20 atoms, 112 k-points, spin-polarised): 39 s (bands at 4 k-points) and 73 s (bands at 96 k-points) on 16 vCPUs (AMD EPYC).", "Our DFT code, PBEsol+U DFPT permittivity and Born charges with their ground state (20 atoms, 112 k-points, 1,080-point k-mesh for the field's response in a reduced basis, spin-polarised): 12 min on 32 vCPUs (AMD EPYC).", "phonopy, phonon spectrum and thermal properties from given force constants (20 atoms): 3 s on 4 vCPUs (AMD EPYC).", "phonopy, phonon density of states from given force constants (20 atoms): 2 s on 4 vCPUs (AMD EPYC).", "phonopy, phonon dispersion from given force constants (20 atoms): 2 s on 4 vCPUs (AMD EPYC).", "Together these used 79 vCPU-hours."]}}